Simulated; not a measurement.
{"series": "Added H atoms in amorphous In–Ge oxide (In:Ge = 5:1)", "what_changes": "the site", "about": "These values are gathered from the members' own records, and the series may have further members that aren't given here. A pair of members is compared in the methods that have both. The methods disagree on it if two put it in opposite orders, each by more than any stated margin, and it's otherwise too close to tell if one is within that margin. Signs are counted likewise. A percentage is null where the mean size is within the margin. Agreement between methods doesn't show that they're right.", "quantities": [{"quantity": "the level (+1/−1) from the conduction edge, in eV"}, {"quantity": "the level (+1/−1) from the conduction edge once each charge has made the most downhill of its lowest few hops, if any, in eV"}, {"quantity": "the formation energy at charge +1, in eV"}, {"quantity": "the formation energy at charge −1, in eV"}, {"quantity": "the level (+1/−1) from the conduction edge with H⁻ alone at −1, in eV"}, {"quantity": "the formation energy at charge −1 with H⁻ alone, in eV"}, {"quantity": "the energy at charge −1 of the hydroxyl beside trapped electrons, over H⁻'s, in eV", "methods_and_checks": ["Plane-wave PAW DFT, in periodic amorphous cells of 52 to 72 metal atoms that a learned potential quenched and r²SCAN relaxed. r²SCAN found the structures, and the hybrids are single points there. DD-PBE0 has 1/ε∞ of exact exchange, and HISS is a double range-separated hybrid. \"HSE06, relaxed\" is no single point, but has each structure converged again in HSE06. At each charge DFT relaxed starting structures about the site, and for a full shell that stayed there a learned potential proposed more. The lowest form at the site was taken, which needn't be the lowest in the cell. Where hops were searched, it then settled, step by step, into any lower minimum that it reaches with its electrons kept, either over less than 0.2 eV or, if that minimum is no hop away, by a way no higher than its lowest hop. Values are for the settled form unless they say otherwise. H was searched throughout one sphere, of radius 3.5 Å about an O, so its forms lie at different places. At +1 it's a hydroxyl. At −1 it was searched as H⁻ on metal, and separately as a hydroxyl beside two electrons that metals trap within 4.2 Å of the H, and a level takes the lower of those in each method unless it says otherwise. That second search mostly began by drawing two metals together as the O between them made way, or by making room for a lone pair on any Sn, Sb or Ge. It had no learned potential, hops or settling, so how fast its form arises is unknown, and charge 0 wasn't started from it. A formation energy has the Fermi level at the conduction edge, counts O from ½O₂ and H from ½H₂ at rest, and has Kumagai and Oba's correction for a charge's images. A level (q/q′) is the Fermi level at which those charges tie. Levels are counted from the same method's conduction edge in the perfect cell, with its atoms at rest, so a negative one is in the gap and a positive one in the band. A site that has no such form, as one that traps nothing, has no value. A random sample of defects was repeated, across some tens of amorphous oxides of In or Sn with various other cations. From each method's conduction edge, 136 levels lay on average 0.53 eV higher in r²SCAN than in the RPA with G₀W₀'s edge, and 0.38 higher in HSE06 (20 and 14% of G₀W₀'s gap). DD-PBE0's and HISS's differed from the RPA's by 2 and 4% of it (root mean squares), though their gaps are 19 and 23% wider. None of those was a one-electron level, or that of a hydroxyl's own search. Shallow forms may ionise in a larger cell. Nothing that this method gives for defects in this film has been checked against measurements. Against six measured amorphous oxides with Sn or Mg, HSE06's gaps were on average 31% too narrow, and HISS's and DD-PBE0's 12 and 15% off (root mean squares). What follows is of the same method in oxides of In, Ga and Zn alone. We found no measured thermodynamic level or formation energy of this defect in an amorphous film, so those and their trends with composition are unchecked. r²SCAN and HSE06 make H a shallow donor in crystalline ZnO, In₂O₃ and β-Ga₂O₃, as H or muonium is observed to be, while DD-PBE0 and HISS put its (+1/−1) level 0.3 eV under β-Ga₂O₃'s conduction edge. In dense amorphous InGaZnO₄ each method makes the lowest H⁺ stabler than the lowest H⁻ up to the conduction edge, in all eight cells, and in HSE06 no neutral atom was stable at any of 58 sites, as measured carriers and muons imply. A hydroxyl beside two trapped electrons, which was searched after that check, is stabler than the cell's lowest H⁺ at the edge in one of them in DD-PBE0 and HISS, and in none in r²SCAN or HSE06. With no bar set, H⁻'s filled level there (at the 50 or so sites where it stood out from the valence band) was on average 27% shallower in HSE06 than a measured state that grows with H but may be OH's, and 3 to 6% deeper in HISS and DD-PBE0. Five of hydrogen's harmonic wavenumbers in crystalline ZnO and In₂O₃ were 5.3% from measured ones in r²SCAN (root mean square, with the stretches' anharmonicity taken out), which just misses our bar of 5%. HSE06's gap of amorphous InGaZnO₄ is 21% under measured ones, and DD-PBE0's and HISS's are 8 to 9% over."], "members": [{"member": "cell 1, site 113", "r²SCAN": -0.84, "HSE06": -0.59, "DD-PBE0": -0.59, "HISS": -0.38, "HSE06, relaxed": -0.59}, {"member": "cell 1, site 65", "note": "Its trapped form is shallow in r²SCAN.", "r²SCAN": -0.5, "HSE06": -0.93, "DD-PBE0": -0.92, "HISS": -1.09, "HSE06, relaxed": -0.95}, {"member": "cell 1, site 84", "note": "Its trapped form is shallow in r²SCAN.", "r²SCAN": -0.37, "HSE06": -0.43, "DD-PBE0": -0.4, "HISS": -0.25, "HSE06, relaxed": -0.5}, {"member": "cell 2, site 104", "HSE06": -0.53, "DD-PBE0": -0.52, "HISS": -0.39, "HSE06, relaxed": -0.52}, {"member": "cell 2, site 77", "note": "Its trapped form is shallow in r²SCAN.", "r²SCAN": -0.84, "HSE06": -0.92, "DD-PBE0": -0.91, "HISS": -0.91, "HSE06, relaxed": -0.92}, {"member": "cell 2, site 79", "r²SCAN": -0.98, "HSE06": -1.04, "DD-PBE0": -1.03, "HISS": -1.0, "HSE06, relaxed": -1.04}, {"member": "cell 3, site 142", "r²SCAN": -0.86, "HSE06": -0.83, "DD-PBE0": -0.82, "HISS": -0.63}, {"member": "cell 3, site 62", "note": "Its trapped form is shallow in r²SCAN.", "r²SCAN": -0.8, "HSE06": -0.89, "DD-PBE0": -0.87, "HISS": -0.84, "HSE06, relaxed": -0.9}, {"member": "cell 3, site 89", "HSE06": -0.58, "DD-PBE0": -0.58, "HISS": -0.55, "HSE06, relaxed": -0.58}, {"member": "cell 4, site 139", "note": "Its trapped form is shallow in r²SCAN.", "r²SCAN": 0.12, "HSE06": 0.43, "DD-PBE0": 0.46, "HISS": 0.83, "HSE06, relaxed": 0.4}, {"member": "cell 4, site 140", "r²SCAN": -0.77, "DD-PBE0": -0.8, "HISS": -0.64, "HSE06, relaxed": -0.8}, {"member": "cell 4, site 73", "note": "Its trapped form is shallow in r²SCAN.", "DD-PBE0": -0.95, "HISS": -0.77, "HSE06, relaxed": -0.98}, {"member": "cell 5, site 136", "note": "Its defect led to a lower form of the cell.", "r²SCAN": -1.04, "HSE06": -1.13, "DD-PBE0": -1.12, "HISS": -1.1, "HSE06, relaxed": -1.12}, {"member": "cell 5, site 71", "HSE06": -1.19, "DD-PBE0": -1.19, "HSE06, relaxed": -1.22}, {"member": "cell 5, site 82", "r²SCAN": -1.43, "HSE06": -1.42, "DD-PBE0": -1.42, "HISS": -1.42, "HSE06, relaxed": -1.42}, {"member": "cell 6, site 130", "HSE06": -0.5, "DD-PBE0": -0.5}, {"member": "cell 6, site 135", "note": "Its trapped form is shallow in r²SCAN.", "r²SCAN": -0.33, "HSE06": -0.23, "DD-PBE0": -0.22, "HISS": -0.09, "HSE06, relaxed": -0.24}, {"member": "cell 6, site 65", "r²SCAN": -0.4, "HSE06": -0.54, "DD-PBE0": -0.54, "HISS": -0.69, "HSE06, relaxed": -0.49}]}, {"quantity": "the barrier of the lowest hop found at charge +1 (the proton moves to another O), in eV"}, {"quantity": "the barrier of the lowest hop found at charge −1 (H moves among the metals), in eV"}, {"quantity": "the barrier of the lowest hop found at charge −1 (from H on metal to a hydroxyl), in eV"}]}